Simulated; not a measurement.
{"formula": "C6H16In2N2Se5", "space_group": "C2/c", "property": "effective masses", "method": {"name": "r²SCAN+rVV10 without spin–orbit coupling or phonons, as the bare bands' conductivity masses, averaged over each edge's carriers at 300 K", "program": "The DFT code and BoltzTraP2 26.3.1", "known_error": "We have no test on bands as narrow as its holes', whose masses depend strongly on the functional, and whose real carriers often hop as small polarons, while in our tests the electrons' masses of 12 semiconductors were 8% off HSE06's."}, "notes": ["A carrier's mass is the harmonic mean over directions.", "The distance to the next band is the least at one k-point, among the states within 0.1 eV of the edge.", "Spin–orbit coupling on its heavy atoms can change the masses markedly.", "Coordinates of k are in the reciprocal axes of the conventional cell.", "The remaining notes are on the crystal's structure and ground state.", "The gap in r²SCAN+rVV10 is typically 20 to 30% too narrow, by our tests."], "values": {"electron_mass_mₑ": 0.97, "electron_masses_by_direction_mₑ": {"along c": 0.33, "normal to the bc plane": 33, "along b": 36}, "electron_density_of_states_mass_mₑ": 4.0, "effective_density_of_conduction_states_at_300_K_per_cm3": 2e+20, "conduction_bottom_at": "zone-boundary point k = (0.5, 0.5, 0)", "distance_to_the_next_conduction_band_eV": 0.66, "hole_mass_mₑ": 7.2, "hole_masses_by_direction_mₑ": {"at 5° from [101]": 4.8, "along [10−1]": 7.0, "along b": 16}, "hole_density_of_states_mass_mₑ": 7.1, "effective_density_of_valence_states_at_300_K_per_cm3": 4.8e+20, "valence_top_at": "near k = (0.35, 0, 0.37)", "distance_to_the_next_valence_band_eV": 0.0}, "structure": {"cell": {"a": 11.865, "b": 11.203, "c": 12.652, "beta": 109.02}, "sites": [["N", "8f", 0.2403, 0.1014, 0.315], ["H", "8f", 0.0863, 0.2002, 0.4039], ["H", "8f", 0.0941, 0.4052, 0.479], ["H", "8f", 0.1146, 0.3043, 0.311], ["H", "8f", 0.1701, 0.2424, 0.6173], ["H", "8f", 0.1822, 0.4386, 0.6872], ["H", "8f", 0.1852, 0.0376, 0.331], ["H", "8f", 0.1987, 0.1382, 0.2366], ["H", "8f", 0.2381, 0.4268, 0.4702], ["In", "8f", 0.1187, 0.2502, 0.895], ["C", "8f", 0.1523, 0.2636, 0.3935], ["C", "8f", 0.1769, 0.3593, 0.4836], ["C", "8f", 0.2333, 0.3031, 0.5981], ["Se", "4e", 0, 0.5929, 0.25], ["Se", "8f", 0.0011, 0.0505, 0.6557], ["Se", "8f", 0.166, 0.3, 0.1045]], "relaxed_in": "r²SCAN+rVV10", "starting_structure": "a measured one from the Crystallography Open Database"}, "ground_state": {"method": "r²SCAN+rVV10", "program": "dft", "energy_above_hull_meV_per_atom": 19, "magnetic_order": "none"}, "run_times": {"this_property": ["r²SCAN+rVV10 single point with band energies, 7 runs (62 atoms, 12 k-points): from 11 s (bands at 1 k-point) to 95 s (bands at 320 k-points) on 16 vCPUs (AMD EPYC), summing to 6.9 min.", "BoltzTraP2, band interpolation and Boltzmann transport (62 atoms, 7 bands, 697 irreducible k-points): 16 s on 4 vCPUs (AMD EPYC).", "Together these used 1.8 vCPU-hours."]}}